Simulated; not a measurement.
{"material": "amorphous Hf₇₅Si₂₅ oxynitride with 50% N", "nominal_atomic_percent": {"Hf": 28.85, "N": 30.77, "O": 30.77, "Si": 9.62}, "how_its_cells_were_made": "The learned potential PET-MAD-S 1.6 cooled 6 melts of about 104 atoms (starting temperature 4400 to 4500 K) at 96 to 99 K/ps, with its pressure corrected to DFT's, to 45% of their starting temperature, and then to 300 K in a few ps. VASP, in r²SCAN+rVV10 without spin, then relaxed each glass's atoms and volume at 0 K. Springs kept the hot anions from pairing. So fast a quench leaves more disorder than a real glass has, and the composition may really crystallise or unmix.", "cell": "Number 5 of 6. One cell's values scatter about the glass's.", "atoms_in_the_cell": {"Hf": 30, "N": 32, "O": 32, "Si": 10}, "structure": {"method": "A learned potential's quench, last relaxed in r²SCAN+rVV10 by our DFT code.", "cubic_cell_side_angstrom": 10.906, "positions_angstrom": {"Hf": [[3.85, 0.1, 8.27], [0.78, 8.01, 4.42], [5.0, 0.48, 2.11], [4.39, 6.15, 6.75], [7.9, 8.68, 3.49], [1.77, 2.73, 2.07], [3.52, 7.98, 9.28], [8.22, 3.93, 10.12], [6.05, 0.48, 5.26], [5.96, 5.85, 4.19], [0.59, 4.67, 5.82], [6.53, 3.56, 7.41], [8.94, 0.64, 9.2], [6.77, 6.5, 9.43], [0.89, 10.77, 10.57], [3.89, 8.63, 3.5], [5.97, 9.45, 0.03], [8.42, 0.56, 1.42], [2.69, 0.89, 4.57], [8.38, 6.07, 6.22], [9.2, 8.34, 10.73], [10.45, 5.43, 0.67], [2.48, 5.44, 3.44], [4.84, 3.12, 3.2], [4.59, 4.45, 0.41], [0.7, 1.64, 7.07], [9.38, 9.78, 5.9], [1.17, 3.04, 9.89], [6.07, 1.88, 10.31], [6.81, 9.06, 7.66]], "N": [[5.75, 7.26, 7.85], [0.78, 4.27, 3.48], [6.39, 5.22, 6.14], [4.21, 4.02, 7.25], [8.75, 7.98, 7.05], [5.37, 2.7, 1.15], [0.46, 8.73, 6.59], [7.41, 9.78, 5.15], [5.03, 1.92, 8.55], [2.23, 9.48, 4.7], [2.16, 7.44, 2.73], [7.52, 8.54, 9.62], [9.81, 8.61, 4.14], [9.25, 2.62, 3.73], [1.31, 1.63, 0.44], [9.65, 5.03, 4.98], [0.0, 1.04, 8.95], [5.42, 7.23, 0.01], [6.2, 4.39, 9.77], [8.28, 4.79, 8.01], [4.04, 4.64, 4.65], [3.17, 3.87, 9.97], [10.28, 4.27, 9.84], [10.43, 0.69, 5.62], [6.58, 1.43, 3.33], [1.99, 2.81, 5.66], [0.03, 3.48, 7.46], [4.45, 1.96, 5.24], [10.62, 6.06, 7.38], [3.39, 1.57, 2.77], [3.36, 4.24, 2.08], [9.64, 10.37, 0.09]], "O": [[2.48, 1.99, 8.41], [9.34, 4.8, 2.13], [7.23, 0.21, 10.41], [4.87, 0.35, 0.08], [2.4, 7.46, 10.85], [4.44, 7.22, 4.93], [10.89, 7.36, 1.0], [6.99, 10.11, 1.87], [9.46, 0.14, 3.04], [7.8, 2.32, 8.82], [5.97, 5.46, 1.96], [4.39, 9.43, 1.69], [5.43, 10.53, 6.98], [1.34, 9.57, 1.24], [7.62, 6.9, 4.44], [5.74, 7.7, 2.91], [2.3, 0.14, 6.74], [10.49, 8.16, 9.22], [6.77, 3.96, 3.78], [5.03, 9.5, 9.16], [8.28, 2.33, 0.44], [1.07, 4.24, 0.76], [8.37, 10.55, 7.64], [2.5, 10.03, 9.5], [7.25, 2.27, 5.79], [7.75, 7.69, 1.46], [3.11, 6.41, 8.24], [8.58, 6.06, 10.56], [4.61, 10.47, 4.09], [0.87, 1.41, 3.44], [1.67, 6.31, 5.25], [3.22, 8.85, 7.34]], "Si": [[3.75, 3.08, 8.61], [6.23, 6.98, 1.49], [2.02, 9.42, 6.43], [10.37, 7.72, 7.65], [1.55, 7.99, 1.2], [3.62, 3.34, 5.77], [10.02, 4.69, 8.2], [7.56, 2.58, 4.14], [9.95, 4.22, 3.53], [10.25, 1.2, 4.02]]}}, "density": {"method": "The volume that VASP's r²SCAN+rVV10 gave after the learned potential's quench.", "known_error": "It was 4% from the measured density (root mean square) in 45 oxide glasses and dense films.", "g_per_cm3": 8.44}, "thermal_conductivity": {"method": "Calculated by the harmonic theory of Allen and Feldman, in r²SCAN+rVV10 without spin, by our plane-wave PAW DFT code. That relaxed the cell's atoms again at its volume, to 0.003 eV/Å, and found its force constants by perturbation theory, at 500 eV and Γ. They were interpolated to 4×4×4 wavevectors, with the long-ranged forces of the Born charges. A mode's diffusivity sums its couplings to the others by the heat flux, and we gave that sum's delta function a Gaussian's standard deviation of 1.2 meV, which is four spacings of the lower half of the modes. The modes have Bose–Einstein statistics, and the structure is frozen at every temperature. Anharmonicity, the long free paths of sound waves, any electrons' heat and a film's interfaces are left out.", "known_error": "It usually reads low, and it failed its check on films. For about 55 bulk oxide glasses at room temperature, it gave a median 0.8 of the measured value, and 0.65 to 1.1 for eight in ten. About a quarter of those were measured as diffusivities, which we multiplied by our own heat capacities. For 19 oxide and nitride films the median was 0.8 too, but that range was 0.5 to 1.6, and it predicted the changes between one laboratory's films no better than assuming none. In–Zn and In–Ga–Zn oxides read 0.45 to 0.75, and no oxide of Hf or Zr could be checked. Other temperatures are nearly unchecked, and the cold values can be much lower still, as Si₃N₄'s was at 100 K.", "at_300_k_w_per_m_k": 0.721, "along_x_y_and_z_at_300_k_w_per_m_k": [0.684, 0.746, 0.734], "by_temperature_w_per_m_k": {"100 K": 0.352, "150 K": 0.479, "200 K": 0.581, "250 K": 0.661, "300 K": 0.721, "400 K": 0.802, "500 K": 0.849, "600 K": 0.879}}, "dielectric_response": {"method": "Perturbation theory in r²SCAN+rVV10 by our DFT code, on a shifted 2×2×2 mesh, with the ions' part from the harmonic modes at Γ. One soft mode can dominate that part in a cell.", "known_error": "These weren't themselves checked against measurements. In 356 oxide cells both constants were a median 2% above those of a method in VASP, whose static constant erred by about 25% against measured oxides. That one was 1.6 to 1.8 times too high for five of nine films with much La or Zr, and only 0.4 to 0.6 of the four highest measured constants, those of Nb₂O₅, SrTa₂O₆, LaLuO₃ and a bismuth borate.", "electronic_dielectric_constant": 5.27, "static_dielectric_constant": 18.8, "mean_born_charges_e": {"Hf": 4.77, "N": -3.02, "O": -2.51, "Si": 3.4}}, "run_times": ["r²SCAN+rVV10 relaxation, perturbation theory with a field and Allen–Feldman sums in our DFT code (104 atoms): 894 s on 16 vCPUs (AMD EPYC)."]}